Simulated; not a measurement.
{"formula": "K6CdBr8", "space_group": "Fm-3m", "property": "relaxed structure and formation energy", "method": {"name": "r²SCAN+rVV10", "program": "dft"}, "notes": ["A learned potential took the relaxation's first steps, and DFT finished it. No distortion of lower symmetry was looked for, except any that an order of spins or orbitals brings, so the crystal may be unstable against one.", "The hull is built from a list of measured and predicted phases of these elements, in the same method. Most of those were relaxed by a learned potential and then loosely by DFT, which in a few left the potential's cell as it was.", "A label such as Br1 counts that element's sites, in the structure's order.", "The formation energy is relative to bcc K, hcp Cd and solid Br₂.", "Our list of phases has no other structure of this formula, so none was compared.", "The gap of a halide in r²SCAN+rVV10 is typically 25 to 35% too narrow, by our tests."], "structure": {"cell": {"a": 12.948}, "sites": [["K", "24d", 0, 0.25, 0.25], ["Cd", "4a", 0, 0, 0], ["Br", "8c", 0.25, 0.25, 0.25], ["Br", "24e", 0.2177, 0, 0]], "relaxed_in": "r²SCAN+rVV10", "before_relaxation": {"source": "a calculated one, made by putting other elements into a structure from the Materials Project or the Crystallography Open Database and relaxing it with the learned potential PET-OMat", "space_group": "Fm-3m", "cell": {"a": 13.284}, "sites": [["K", "24d", 0, 0.25, 0.25], ["Cd", "4a", 0, 0, 0], ["Br", "8c", 0.25, 0.25, 0.25], ["Br", "24e", 0.2156, 0, 0]]}}, "values": {"formation_energy_eV_per_atom": -1.784, "energy_above_hull_meV_per_atom": 18, "cohesive_energy_eV_per_atom": 3.03, "band_gap_eV": 3.99, "gap_is_direct": false, "least_direct_gap_eV": 4.01, "density_g_per_cm3": 3.02, "volume_Å3_per_atom": 36.18, "magnetic_order": "none", "dimensions_of_bonding": 3, "is_polar": false, "nearest_neighbours_Å": {"Cd–Br": 2.82, "K–Br": 3.24}, "neighbours": {"K": "6 Br (2 at 3.24 and 4 at 3.26 Å) [KBr₆ octahedron, angles 75 to 105°]", "Cd": "6 Br at 2.82 Å [CdBr₆ octahedron]", "Br1": "6 K at 3.24 Å", "Br2": "1 Cd at 2.82 Å and 4 K at 3.26 Å"}, "lowest_mixture_of_other_formulas": [{"formula": "K4CdBr6", "space_group": "R-3c", "share_of_atoms": 0.733, "formation_energy_eV_per_atom": -1.738, "structure_is_by_analogy": true}, {"formula": "KBr", "space_group": "Fm-3m", "share_of_atoms": 0.267, "formation_energy_eV_per_atom": -1.979, "structure_is_from": "the Materials Project"}], "energy_above_that_mixture_meV_per_atom": 18}, "notes_on_the_results": {"notes": ["No moments survive from a start with parallel spins.", "The band gap is indirect, from X to Γ. The least direct gap lies at Γ."], "on_the_method": {"known_error": "On compounds with a large volume per atom in our tests, it missed measured formation enthalpies by 0.06 eV per atom and volumes by 1.7% on average. Its competing phases and elements may have used any of our builds. Put on one zero, their energies agreed within 0.13 meV per atom in nine of ten, but about one magnetic run in fifty ended in another state."}}, "run_times": {"relaxation_and_ground_state": ["The learned potential PET-MAD, first guess at the structure, which DFT may not use (15 atoms): 15 s on 4 vCPUs (AMD EPYC).", "r²SCAN+rVV10 single point (15 atoms, 16 k-points, spin-polarised): 8 s on 4 vCPUs (AMD EPYC 9R45).", "r²SCAN+rVV10 relaxation, 2 runs (15 atoms): 13 s (16 k-points, 5 steps) and 16 s (4×4×4 k-mesh, 2 steps) on 4 vCPUs (Intel Xeon).", "r²SCAN+rVV10 single point with band energies, 2 runs (15 atoms, 16 k-points): 11 s (bands at 11 k-points) and 17 s (bands at 22 k-points) on 4 vCPUs (Intel Xeon 6975P-C).", "Together these used 5.3 vCPU-minutes."]}}